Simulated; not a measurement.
{"formula": "YScP2", "space_group": "R-3m", "property": "relaxed structure and formation energy", "method": {"name": "r²SCAN", "program": "dft", "known_error": "On compounds other than oxides and halides in our tests, it missed measured formation enthalpies by 0.06 eV per atom and volumes by 1.6% on average. Its competing phases and elements may have used any of our builds. Put on one zero, their energies agreed within 0.13 meV per atom in nine of ten, but about one magnetic run in fifty ended in another state."}, "notes": ["A learned potential took the relaxation's first steps, and DFT finished it. No distortion of lower symmetry was looked for, except any that an order of spins or orbitals brings, so the crystal may be unstable against one.", "The hull is built from a list of measured and predicted phases of these elements, in the same method. Most of those were relaxed by a learned potential and then loosely by DFT, which in a few left the potential's cell as it was.", "In our tests the cohesive energies of 22 transition metals missed by 0.4 eV per atom on average, and a compound carries its elements' errors in proportion.", "The states at the Fermi level are averaged over about 0.1 eV.", "Our list of phases has no other structure of this formula, so none was compared."], "values": {"formation_energy_eV_per_atom": -1.762, "energy_above_hull_meV_per_atom": 20, "cohesive_energy_eV_per_atom": 5.49, "band_gap_eV": 0.0, "states_at_fermi_level_per_eV_per_atom": 0.09, "unenhanced_sommerfeld_coefficient_mJ_per_K2_per_mol_of_atoms": 0.22, "density_g_per_cm3": 3.9, "volume_Å3_per_atom": 20.83, "magnetic_order": "none", "dimensions_of_bonding": 3, "is_polar": false, "nearest_neighbours_Å": {"Sc–P": 2.7, "Y–P": 2.81}, "neighbours": {"Y": "6 P at 2.81 Å [YP₆ octahedron]", "Sc": "6 P at 2.70 Å [ScP₆ octahedron]", "P": "3 Sc at 2.70 Å and 3 Y at 2.81 Å"}, "shortest_distances_of_other_pairs_Å": {"Y–Sc": 3.89, "Y–Y": 3.89, "Sc–Sc": 3.89}, "lowest_mixture_of_other_formulas": [{"formula": "ScP", "space_group": "Fm-3m", "share_of_atoms": 0.5, "formation_energy_eV_per_atom": -1.693, "structure_is_from": "the Materials Project"}, {"formula": "YP", "space_group": "Fm-3m", "share_of_atoms": 0.5, "formation_energy_eV_per_atom": -1.872, "structure_is_from": "the Materials Project"}], "energy_above_that_mixture_meV_per_atom": 20}, "structure": {"cell": {"a": 3.895, "c": 19.03}, "sites": [["Y", "3a", 0, 0, 0], ["Sc", "3b", 0, 0, 0.5], ["P", "6c", 0, 0, 0.2449]], "relaxed_in": "r²SCAN", "before_relaxation": {"source": "a calculated one from the Alexandria database", "space_group": "R-3m", "cell": {"a": 3.893, "c": 18.976}, "sites": [["Y", "3a", 0, 0, 0], ["Sc", "3b", 0, 0, 0.5], ["P", "6c", 0, 0, 0.2446]]}}, "notes_on_the_results": {"notes": ["Through its 6 P, Y shares edges with 6 Y and 6 Sc, and corners with 6 Sc. Through its 6 P, Sc shares edges with 6 Y and 6 Sc, and corners with 6 Y.", "The formation energy is relative to hcp Y (ferromagnetic in r²SCAN, unlike the real metal; the moments lower that metal by about 40 meV per Y atom), hcp Sc (ferromagnetic in r²SCAN, unlike the real metal; the moments lower that metal by about 40 meV per Sc atom) and black P (measured enthalpies usually start from red P or else from white P, which lies higher).", "No lower state came from starting with parallel spins.", "Its electrons could fill whole bands, but these overlap the next by at least 0.87 eV."]}, "run_times": {"relaxation_and_ground_state": ["The learned potential PET-MAD, first guess at the structure, which DFT may not use (4 atoms): 13 s on 4 vCPUs (AMD EPYC).", "r²SCAN single point, 4 runs (4 atoms): from 5 s (500 k-points, light settings) to 8 s (500 k-points, spin-polarised, light settings) on 4 vCPUs (AMD EPYC), summing to 26 s.", "r²SCAN relaxation (4 atoms, 500 k-points, 3 steps): 9 s on 4 vCPUs (AMD EPYC).", "r²SCAN relaxation (4 atoms, 2,916 k-points, 4 steps): 12 s on 16 vCPUs (AMD EPYC).", "r²SCAN single point with band energies (4 atoms, 500 k-points, bands at 300 k-points): 9 s on 4 vCPUs (AMD EPYC).", "Together these used 7.0 vCPU-minutes."]}}